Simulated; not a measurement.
{"formula": "Ca3Pt8As", "space_group": "R3m", "property": "electric field gradients and quadrupole couplings", "method": {"name": "r²SCAN", "program": "dft", "known_error": "In our tests on 74 crystals, 83 quadrupole couplings of various elements lay typically 10% from the measured ones, and within 25% four times in five, though small ones can be far off."}, "notes": ["The gradients are for atoms at rest. Vzz is the tensor's principal value of largest size. A coupling is the size of eQVzz/h, for the isotope's tabulated quadrupole moment Q (Stone, IAEA, INDC(NDS)-0833, 2021). A site's number counts its element's sites in the structure's order.", "Spin–orbit coupling is left out, which can move the gradients at and beside Pt. In our tests it moved some heavy elements' by next to nothing, and Bi's in Bi₂Se₃ by over half."], "caution": "Some of these results are doubtful; see the notes after them.", "values": {"sites": {"Ca1": {"Vzz_1e21_V_per_m2": -0.1, "asymmetry": 0.0, "isotope": "43Ca", "quadrupole_coupling_size_MHz": 0.099, "highest_NQR_line_MHz": 0.021}, "Ca2": {"Vzz_1e21_V_per_m2": 0.25, "asymmetry": 0.0, "isotope": "43Ca", "quadrupole_coupling_size_MHz": 0.248, "highest_NQR_line_MHz": 0.053}, "Ca3": {"Vzz_1e21_V_per_m2": 1.44, "asymmetry": 0.0, "isotope": "43Ca", "quadrupole_coupling_size_MHz": 1.42, "highest_NQR_line_MHz": 0.305}, "Pt1": {"Vzz_1e21_V_per_m2": null}, "Pt2": {"Vzz_1e21_V_per_m2": null}, "Pt3": {"Vzz_1e21_V_per_m2": null}, "Pt4": {"Vzz_1e21_V_per_m2": null}, "As": {"Vzz_1e21_V_per_m2": -7.03, "asymmetry": 0.0, "Vzz_axis": "along c", "isotope": "75As", "quadrupole_coupling_size_MHz": 52.9, "highest_NQR_line_MHz": 26.4}}}, "structure": {"cell": {"a": 5.431, "c": 26.601}, "sites": [["Ca", "3a", 0, 0, 0], ["Ca", "3a", 0, 0, 0.133], ["Ca", "3a", 0, 0, 0.5221], ["Pt", "3a", 0, 0, 0.3175], ["Pt", "3a", 0, 0, 0.8218], ["Pt", "9b", 0.1615, 0.8385, 0.4061], ["Pt", "9b", 0.1673, 0.8327, 0.9026], ["As", "3a", 0, 0, 0.6704]], "relaxed_in": "r²SCAN", "starting_structure": "a calculated one from the Alexandria database"}, "ground_state": {"method": "r²SCAN", "program": "dft", "energy_above_hull_meV_per_atom": 65, "magnetic_order": "none"}, "notes_on_the_results": {"notes": ["In 10²¹ V/m², Vzz comes out as −25.8 (asymmetry 0.00) at Pt1, −18.4 (asymmetry 0.00) at Pt2, −20.5 (asymmetry 0.58) at Pt3 and −25.7 (asymmetry 0.02) at Pt4. That isn't given as a value, since it's what is left of large parts that cancel, on which our codes have disagreed.", "By Löwdin's projections, As's p orbital along the axis of Vzz holds 1.18 electrons, and the two across it 1.13 each on average. These counts move charge from anions to cations, so they compare only between sites with like neighbours, and to about 0.03 electron. In our tests an imbalance of under 0.2 electron followed the gradient poorly.", "At Ca1, Ca2 and Ca3, a coarser mesh of k-points may change the gradient by up to a quarter, or by 0.04 × 10²¹ V/m² where it is small."]}, "run_times": {"this_property": ["r²SCAN single point with electric field gradients (12 atoms, 864 k-points): 13 s on 16 vCPUs (AMD EPYC).", "r²SCAN single point with electric field gradients (12 atoms, 500 k-points): 58 s on 4 vCPUs (Intel Xeon).", "r²SCAN single point (12 atoms, 500 k-points): 57 s on 4 vCPUs (Intel Xeon).", "Together these used 11 vCPU-minutes."]}}